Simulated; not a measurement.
{"formula": "CsUVCl6", "space_group": "P312", "property": "band gap", "method": {"name": "HSE06, without phonons or spin–orbit coupling", "program": "dft", "known_error": "We have no test on such magnets, and in our tests on four magnetic dioxides of actinides HSE06 missed the measured gap by 0.3 eV on average."}, "notes": ["Excitations within a partly filled d shell can absorb light far below this gap.", "Spin–orbit coupling, which is left out, splits a partly filled f shell, and may change this gap markedly.", "Coordinates of k are in the reciprocal axes of the conventional cell.", "The remaining notes are on the crystal's structure and ground state.", "A partly filled 5f shell has several states in r²SCAN, and a calculation can end in one that is up to 0.1 eV per atom above the lowest, with another gap and another ranking of the magnetic orders. In our tests against measurement, r²SCAN bound uranium's fluorides and chlorides too strongly, by 0.06 to 0.24 eV per atom, and most at its highest valences.", "The ground state's moments on uranium are the spins alone, without the orbital moments that spin–orbit coupling brings. The real moments on uranium, and their order, may be quite different, or they may vanish.", "r²SCAN puts the filled 5f levels of uranium too high and the empty ones too low, so the real gap may be much wider than r²SCAN's, as it was by 1.5 to 2 eV in our tests of three dioxides.", "r²SCAN+U+rVV10 can choose the wrong magnetic order, or give one to a crystal that really has none."], "structure": {"cell": {"a": 6.791, "c": 7.721}, "sites": [["Cs", "1a", 0, 0, 0], ["U", "1d", "1/3", "2/3", 0.5], ["V", "1f", "2/3", "1/3", 0.5], ["Cl", "6l", 0.3778, 0.0283, 0.307]], "relaxed_in": "r²SCAN+U+rVV10 (U = 1 eV on V)", "starting_structure": "a calculated one from the Alexandria database"}, "values": {"band_gap_eV": 3.12, "gap_type": "direct", "valence_top_at": "M", "conduction_bottom_at": "M", "least_direct_gap_eV": 3.12, "band_gap_with_spin_orbit_eV": null, "sizes_of_the_largest_moments_within_atomic_spheres_μB": {"U": 2.7, "V": 2.5}}, "ground_state": {"method": "r²SCAN+U+rVV10", "program": "dft", "energy_above_hull_meV_per_atom": 101, "band_gap_eV": 1.61, "band_gap_with_spin_orbit_eV": 1.39, "magnetic_order": "ferrimagnetic", "kind_of_order_is_decided_in_this_method": false}, "notes_on_the_results": {"notes": ["Both edges belong to the spin of the positive moments.", "The valence bands are as high at a point near k = (0.33, 0.33, 0.19), to within 0.01 eV.", "HSE06 with spin–orbit coupling isn't set up here for magnets. The change that the coupling makes in r²SCAN+U+rVV10 would leave a gap of 2.90 eV, but what it does to this partly filled shell there needn't hold in HSE06.", "The remaining notes are on the crystal's structure and ground state.", "A run with spin–orbit coupling can settle in several states, so it was started both afresh and from the saved density of a run without the coupling. The start from the density gives the values with the coupling, since it ended 350 meV per uranium atom below the fresh start, which had a gap of 0.36 eV. These starts can't rule out a still lower state. Each run that read the density was on the DFT code, and its time includes a repeat of the run that saved it."]}, "run_times": {"this_property": ["HSE06 single point with band energies, 2 runs (9 atoms, 3×3×3 k-mesh, bands at 4 k-points, spin-polarised): 2.4 to 2.5 min each on 16 vCPUs (Intel Xeon).", "PBEsol+U single point, 9 runs (9 atoms, 12 k-points, spin-polarised): 19 s to 3.5 min each on 4 vCPUs (Intel Xeon), summing to 16 min.", "PBEsol+U search for the lowest filling of the orbitals (9 atoms, 12 k-points, spin-polarised, light settings): 37 s on 4 vCPUs (Intel Xeon).", "Together these used 2.5 vCPU-hours."]}}